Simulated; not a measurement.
{"formula": "BaSc2P2", "space_group": "P-3m1", "property": "plasma frequency and Fermi velocity", "method": {"name": "r²SCAN+rVV10", "program": "The DFT code and BoltzTraP2 26.3.1", "known_error": "In our tests on 28 metals, its plasma frequencies missed the measured ones by 13% in the median and were mostly too high, most of all in the magnets Fe and FeSn, at 1.7 and 2.6 times the measured."}, "notes": ["BoltzTraP2 interpolated the bands from 1606 irreducible k-points. The sums over the Fermi surface are at 300 K, without spin–orbit coupling, averaged over magnetic domains. The plasma frequency is Drude's, unscreened. All electrons are taken to have one mean free path λ, which isn't calculated. Correlations that make electrons heavier are left out.", "These are the figures of the magnetic order that is given, and can change much with that order."], "caution": "The crystal's structure or ground state is in some doubt; see the notes after the results.", "structure": {"cell": {"a": 4.348, "c": 7.862}, "sites": [["Ba", "1a", 0, 0, 0], ["Sc", "2d", "1/3", "2/3", 0.3752], ["P", "2d", "1/3", "2/3", 0.721]], "relaxed_in": "r²SCAN+rVV10", "starting_structure": "a calculated one from the Open Quantum Materials Database"}, "values": {"plasma_frequency_eV": 1.53, "rms_fermi_velocity_1e5_m_per_s": 2.17, "resistivity_times_mean_free_path_1e-16_ohm_m2": 48.8, "lowest_plasma_frequency_eV": 1.5, "highest_plasma_frequency_eV": 1.55, "resistivity_times_mean_free_path_along_best_axis_1e-16_ohm_m2": 48.6, "resistivity_times_mean_free_path_along_worst_axis_1e-16_ohm_m2": 49.3}, "ground_state": {"method": "r²SCAN+rVV10", "program": "dft", "energy_above_hull_meV_per_atom": 97, "magnetic_order": "antiferromagnetic"}, "notes_on_the_results": {"notes": ["The plasma frequency is 1.55 eV in the ab plane and 1.50 along c, with a root mean square of 1.53. On their own k-mesh, these sums have 0.49 states per eV and atom at the Fermi level.", "The resistivity times λ is 48.6 × 10⁻¹⁶ Ω m² in the ab plane and 49.3 along c, with a harmonic mean of 48.8.", "The remaining notes are on the crystal's structure and ground state.", "DFT often gives a metal weak moments that the real one lacks, so this one's may not be real.", "In its magnetic order, a distortion strains the crystal by up to 1.5% and shifts atoms by up to 0.06 Å, which is averaged out in the structure that is given."]}, "run_times": {"this_property": ["r²SCAN+rVV10 single point with band energies, 8 runs (10 atoms, 486 k-points, spin-polarised): from 23 s (bands at 320 k-points) to 91 s (bands at 803 k-points) on 16 vCPUs, summing to 7.1 min.", "BoltzTraP2, band interpolation and Boltzmann transport, 4 runs (10 atoms, 12 bands): from 4 s (91 irreducible k-points) to 14 s (1,606 irreducible k-points) on 4 vCPUs (AMD EPYC), summing to 27 s.", "Together these used 1.9 vCPU-hours."]}}